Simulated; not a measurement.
{"formula": "RaCo2N2", "space_group": "I4/mcm", "property": "Bader charges", "method": {"name": "r²SCAN, with Bader's analysis of the density", "program": "our DFT code", "known_error": "In our tests on over 100 crystals, our DFT code's and VASP's mean charges of an element differed by 0.01 e in the median, and by about 0.3 e at most, in perchlorates, where our DFT code's match a calculation with all the electrons."}, "notes": ["A Bader charge is not an oxidation state: in a salt it's usually smaller, and in an alloy it also counts how the atoms share the space.", "Our own script averages the atoms' charges, and gives any maximum of the density on a bond between two like atoms of a non-metal or metalloid to those atoms.", "Electrons between the atoms, as in an electride, count as an atom's unless the density has a maximum there.", "The values leave out spin–orbit coupling.", "The remaining notes are on the crystal's structure and ground state.", "Nearly all the compounds of Ra from which the hull is built are copies of like elements' compounds, so a missing competing phase is likelier than usual.", "r²SCAN puts the magnetic metals Cr, Fe and Co too low in energy beside many of their compounds, so this crystal's energy above the hull may be too high."], "caution": "The crystal's structure or ground state is in some doubt; see the notes after the results.", "values": {"mean_charges_e": {"Ra": 1.4, "Co": 0.58, "N": -1.28}, "mean_basin_volumes_Å3": {"Ra": 29.9, "Co": 14.4, "N": 13.9}}, "structure": {"cell": {"a": 6.069, "c": 9.389}, "sites": [["Ra", "4a", 0, 0, 0.25], ["Co", "8h", 0.1317, 0.6317, 0], ["N", "8h", 0.336, 0.836, 0]], "relaxed_in": "r²SCAN", "starting_structure": "a guess, made by putting other elements into another crystal's structure, with its cell estimated from like compounds, by learned potentials and a fit to DFT's volumes"}, "ground_state": {"method": "r²SCAN", "program": "our DFT code", "energy_above_hull_meV_per_atom": 22, "magnetic_order": "antiferromagnetic"}, "notes_on_the_results": {"notes": ["The remaining notes are on the crystal's structure and ground state.", "DFT often gives a metal weak moments that the real one lacks, so this one's may not be real.", "In its magnetic order, a distortion strains the crystal by up to 0.5% and shifts atoms by up to 0.03 Å, which is averaged out in the structure that is given."]}, "run_times": {"this_property": ["Our DFT code, r²SCAN single point with Bader charges (20 atoms, 256 k-points, spin-polarised): 42 s on 16 vCPUs (AMD EPYC)."]}}